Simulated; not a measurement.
{"formula": "BaCo2(P2O7)2", "space_group": "P-1", "property": "band gap and magnetic moments under pressure", "method": {"name": "r²SCAN+U (U = 2.3 eV on Co), from cells of slightly less and more volume with the shape and atoms relaxed, at 0 K", "program": "dft", "known_error": "In our tests of r²SCAN on nine mostly stiff crystals without moments, the gap's dE/d ln V was on average 1.0 eV from the measured one and its dE/dP 7 meV per GPa, though a soft crystal's error per GPa can be many times that, and those tests say nothing of a magnet's slopes."}, "notes": ["The remaining notes are on the crystal's structure and ground state.", "In our tests on oxides, the gap in r²SCAN with a U missed measured ones by 0.5 eV on average, and was about as often too wide as too narrow.", "r²SCAN+U can choose the wrong magnetic order, or give one to a crystal that really has none."], "values": {"gap_slope_with_pressure_meV_per_GPa": 35.7, "gap_slope_with_log_volume_eV": -2.0, "least_direct_gap_slope_with_log_volume_eV": -2.1, "log_moment_slope_with_log_volume": -0.01, "hydrostatic_bulk_modulus_GPa": 56.1}, "structure": {"cell": {"a": 6.124, "b": 6.25, "c": 7.849, "alpha": 96.1, "beta": 102.14, "gamma": 105.28}, "sites": [["Ba", "1a", 0, 0, 0], ["Co", "2i", 0.379, 0.6907, 0.2278], ["P", "2i", 0.1824, 0.4655, 0.8083], ["P", "2i", 0.4841, 0.2468, 0.3349], ["O", "2i", 0.0659, 0.6843, 0.2652], ["O", "2i", 0.2141, 0.6436, 0.9671], ["O", "2i", 0.2565, 0.5991, 0.6564], ["O", "2i", 0.3113, 0.3624, 0.2421], ["O", "2i", 0.3369, 0.3107, 0.8478], ["O", "2i", 0.4361, 0.0222, 0.2176], ["O", "2i", 0.475, 0.232, 0.5234]], "relaxed_in": "r²SCAN+U (U = 2.3 eV on Co)", "starting_structure": "a guess, made by putting other elements into another crystal's structure, and relaxing or resizing it with learned potentials"}, "ground_state": {"method": "r²SCAN+U", "program": "dft", "energy_above_hull_meV_per_atom": 13, "band_gap_eV": 1.61, "magnetic_order": "antiferromagnetic", "kind_of_order_is_decided_in_this_method": false}, "notes_on_the_results": {"notes": ["With 2% less and more volume (steps of 0.02 in ln V), and the shape and atoms relaxed, in the same magnetic order, the pressure changes by +1.15 and −1.09 GPa, which is a bulk modulus of 56.1 GPa. Each 1% of volume changes a by 0.27%, b by 0.25% and c by 0.46%, and the angles too.", "The r²SCAN+U gap changes by +36 meV when squeezed and by −44 meV when stretched, so dE/d ln V is −2.00 eV and dE/dP is 35.7 meV per GPa.", "The least direct gap changes by +40 meV when squeezed and by −44 meV when stretched, so its dE/d ln V is −2.10 eV and its dE/dP is 37.4 meV per GPa.", "The integral of the spin density's size, which is 0.37 μB per atom, changes by +0.01% when squeezed and by −0.02% when stretched, so d ln m/d ln V is −0.01."]}, "run_times": {"this_property": ["r²SCAN+U relaxation in a fixed cell, 11 runs (42 atoms, 75 k-points, spin-polarised): from 2.4 min (4 steps) to 5.5 min (6 steps) on 16 vCPUs (AMD EPYC), summing to 40 min.", "r²SCAN+U single point with band energies, 3 runs (42 atoms, 75 k-points, spin-polarised): from 80 s (bands at 54 k-points) to 1.9 min (bands at 51 k-points) on 16 vCPUs (AMD EPYC), summing to 4.7 min.", "Together these used 12 vCPU-hours."]}}